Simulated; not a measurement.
{"title": "GeH₂ leaving (*Ge)GeH₃, on Ge(111), with one H on each top Ge atom", "sort": "elimination of a divalent product", "process": "chemical etching, by neutral molecules or atoms in a vacuum, with no ions, light or solvent", "equation": "(*Ge)GeH₃ → *GeH + GeH₂(g)", "notation": "A star marks an atom that is bound to the rest of the solid, a dot a dangling bond, and (g) one molecule or atom in the gas.", "surface": "Ge(111), with one H on each top Ge atom. In place of one H, a further Ge atom with H, H and H was bound to the surface.", "series": [{"series": "A surface atom hands back one end group and leaves with two (the surface: Ge(111), with one H on each top Ge atom; the site: 1; the atom's bonds to the solid: 1; the added atom: Ge; the group that moves: H)", "what_changes": "the atom's end groups", "here": "H₃"}], "method": {"slab": "The slab was cut from the bulk crystal, with 3 bilayers and an H-capped back. The lowest bilayer and its H are held. For this record DFT relaxed all but the 27 held atoms of the slab's 75 (Ge₅₅H₂₀), in a periodic cell of 12.00 by 12.00 Å at 120° (1.25 nm²) that is 25 Å high. The cell's sides and the held atoms' places were set beforehand, with our DFT code, another plane-wave PAW code.", "dft": "Plane-wave PAW DFT in VASP 6.6.1, with a cutoff of 500 eV, a 2×2 mesh of k-points shifted from Γ by 0.5 and 0.5 of a step, Gaussian smearing of 0.01 eV and a dipole correction. Each gas is one molecule in a box, at the same cutoff. The PAW datasets are VASP's Ge_GW, Ge_d and H_GW, whose projectors are applied in real space on slabs. Of an element's two, the one with the d shell as valence is for its atoms in the bonds that the search named, those that leave, those bound to N, O or F before the step, and a gas's. Structures were converged on r²SCAN+rVV10's own forces, to 0.045 eV/Å unless a doubt says otherwise, by our optimiser, in which a learned potential only chooses the next point. Each energy is then a single point from a fresh start, with its total moment held at a whole number. Where a closed shell on a slab had orbitals that polarise easily, or a narrow gap, a start with opposed moments was tried too, and a triplet if that won, if the gap was narrow or, in r²SCAN+rVV10, if one atom had filled and empty levels close together. A molecule with a small gap was tried at other total moments. Other methods began from r²SCAN+rVV10's moments, and on a slab kept an open shell's total. The lowest state is given, and that search can miss a lower one. The values in HSE06-D3(BJ), rev-vdW-DF2 and RPBE are such single points on r²SCAN+rVV10's structures, and not those methods' own minima or saddles. RPBE has no dispersion term, so can put a state that dispersion binds, as it does a large adsorbed molecule, far too high. Short launches in RPBE start each run, seed its spins, and print the charges of r²SCAN+rVV10's orbitals, which they then hold still. Their energies and forces, of which VASP can warn, aren't used. HSE06's exact exchange is on VASP's coarser grid (PRECFOCK = Fast), which by an estimate puts about 1% of such cases off by 0.02 to 0.05 eV, or over 10% of a small value.", "search": "Paths were searched with the potential PET-MAD (PET-MAD-S 1.6, learned from r²SCAN without spin), with D3(BJ) added. From 3 choices of reacting atoms it relaxed 111 poses with the bonds half made, tried to climb from 21 of them to saddles, and drove the bonds from 10 other starts, and found 24 paths, repeats included. 2 of the lowest paths were then tried in DFT. The record gives the lowest, preferring those without side reactions. Each saddle has a negative curvature in DFT, and was followed down on both sides. A lower path, or another reaction altogether, may exist. Beside those counts, a second search from 36 new starts, with another learned potential, offered DFT two further paths. The path that is given came from it. The lowest product was also sought by a second search, from new starts.", "clusters": "A value “on a cluster” is the slab's in HSE06-D3(BJ), plus the named method's less HSE06-D3(BJ)'s on H12Ge5, which is cut from each structure around the reacting atoms, with H on its 9 cut bonds. A gas is its own cluster. Those runs are PySCF's, all-electron and scalar-relativistic (X2C), with density fitting and no counterpoise correction. The functionals are in x2c-TZVPPall with added diffuse functions, and the VV10 and rVV10 terms are evaluated on densities that were converged without them. CCSD(T) is on restricted Hartree–Fock orbitals in x2c-TZVPPall, with a frozen core, and without the empty natural orbitals that MP2 and HSE06 hardly fill. MP2 adds those orbitals and the step to x2c-QZVPPall with diffuse functions, without extrapolating. Whatever the cluster leaves out, such as most of a molecule's binding by dispersion, stays the hybrid's. As a test of the cut, the change from r²SCAN+rVV10 to HSE06-D3(BJ) in the reaction energy differs by 0.11 eV between cluster and slab, or 4% of that value. In six steps of deposition, ωB97M-V's values on a cluster lay a mean 0.07 eV (6%) from its values on the whole slab in our DFT code, mostly binding more, and 0.19 eV (25%) for one adsorption.", "zero_point_terms": "They are harmonic, from the vibrations of 8 atoms at and around the reacting bonds, with all the others held. DFT's are from central differences of 0.03 Å, which soften the turning of an X–H, so that a free H₂'s or HF's reads up to about 200i cm⁻¹. "}, "known_errors": ["Against seven measured activation energies of eliminations from silanes, halodisilanes and germanes in the gas, r²SCAN+rVV10 with zero-point terms was off by 0.18 eV on average (8%), and missed our mark on the changes between like reactions (0.28 eV off, or about 100% of their mean size). On those molecules ωB97M-V (7%) and CCSD(T) (5%) met our marks. Taking SiF₂, SiCl₂, GeCl₂ or GeBr₂ out of a whole dimer on a perfect (100) terrace needed about twice the energy that their measured desorption temperatures imply (2.1 eV or 93% more, for an assumed prefactor of 10¹⁴ per second), which missed our mark, so a real face probably loses them by another route. These checks, and any counts of repeated searches, are from calculations in our DFT code, another code. The quickest 26 of 28 steps that were searched afresh in both codes had the same sort of outcome, though in one a search found only a part of the path. Their r²SCAN+rVV10 barriers and other energies differed by a mean 0.018 eV (under 2%), and by at most 0.05 eV but for two reaction energies (0.13 and 0.28 eV), whose searches probably found different products. The other 2 weren't compared.", "In a random 44 steps with a whole barrier, a harder search from another seed moved that by a mean 0.04 eV (3%), and lowered no highest saddle by over 0.05 eV, but in two it found only a barrier 0.3 or 0.5 eV (5 or 48%) higher. Of eight with a partial or stray path, it lowered one by 1.05 eV (75% of those barriers' mean). Of 11 with no barrier, it gave a saddle in one. ", "Energies are electronic ones, extrapolated to no smearing, with no zero-point, thermal or entropy terms and no spin–orbit coupling. They hold for this slab and coverage, and the slab's size wasn't varied for this case."], "doubts": ["Some of these results are doubtful; see the notes after them."], "reacting_bonds": {"mechanism_searched": "The reacting Ge atom hands H to the Ge atom below it, and leaves.", "site_and_mechanism": "directly", "bonds_to_form": ["Ge46–H75"], "bonds_to_break": ["Ge72–H75", "Ge72–Ge46"]}, "outcome": "One saddle was found on the path. After that the new bonds are made, but what leaves had to be dragged off, and fell back when it was let go, so the path's end is no minimum. The path's end lies 0.70 eV above the saddle, so the whole step needs more than its barrier. The step's largest rise is from the surface before the step to the products apart.", "values": [{"quantity": "barrier, for a part of the step", "definition": "The energy of the saddle less that of the surface before the step.", "eV": {"r²SCAN+rVV10": 1.56, "CCSD(T) on a cluster": 1.75, "HSE06-D3(BJ)": 1.64, "rev-vdW-DF2": 1.42, "RPBE": 1.5, "ωB97M-V on a cluster": 1.71}, "agreement": "The slab's 3 methods with dispersion span 0.22 eV, or 14% of r²SCAN+rVV10's value.", "zero_point_term_to_add_eV": {"r²SCAN+rVV10": -0.09}}, {"quantity": "largest rise", "definition": "Each method's own largest rise from one state to a later one, between the reactants and the products, among the states that it calculated. In r²SCAN+rVV10 it's from the surface before the step to the products apart.", "eV": {"r²SCAN+rVV10": 2.42, "CCSD(T) on a cluster": 2.34, "HSE06-D3(BJ)": 2.47, "rev-vdW-DF2": 2.2, "RPBE": 1.79, "ωB97M-V on a cluster": 2.24}, "agreement": "The slab's 3 methods with dispersion span 0.27 eV, or 11% of r²SCAN+rVV10's value.", "zero_point_term_to_add_eV": {"r²SCAN+rVV10": -0.13}}, {"quantity": "reaction energy", "definition": "The energy of the products apart less that of the surface before the step. It's negative where the step releases energy. The surface after is the lowest of 2 relaxed forms.", "eV": {"r²SCAN+rVV10": 2.42, "CCSD(T) on a cluster": 2.34, "HSE06-D3(BJ)": 2.47, "rev-vdW-DF2": 2.2, "RPBE": 1.79, "ωB97M-V on a cluster": 2.24}, "agreement": "The slab's 3 methods with dispersion agree on the sign, and span 0.27 eV, or 11% of r²SCAN+rVV10's value. RPBE, without dispersion, has the same sign as r²SCAN+rVV10.", "zero_point_term_to_add_eV": {"r²SCAN+rVV10": -0.13}}], "notes": ["Where two minima follow each other on the path, the saddle between them wasn't located. They can differ in conformation or in bonding.", "A separate search over sites and conformers found no product of this equation alone that lies more than 0.05 eV below this path's.", "No rate is given, since the barrier or the vibrations that were calculated don't support one."], "states": {"about": "All of these are r²SCAN+rVV10's, unless a key names another method. An atom's number is its place in the cell, and a bonded neighbour is any atom within about 1.3 times the sum of the covalent radii, which at a saddle can be a mere contact. Energies count from the surface before the step, with any arriving gas far away. An imaginary wavenumber is from DFT's curvature along a direction that the optimiser's model gave, so its size is roughly a lower limit. Stiff vibrations are the harmonic ones above 1300 cm⁻¹, of the atoms around the reacting bonds alone. A slab's gap and edges are those of the whole thin slab at its k-points, surface states and underside included, so they aren't the material's own. Those points omit Γ, so they can overstate even the slab's gap, and serve only to compare states. Where a molecule has no bound empty level, its LUMO is a state of its box. The dipole is the whole cell's, and is positive where its positive end is on top. Bader's charges are left out where their basins were doubtful, and on a slab with covalent bonds between like atoms, where their signs can mislead. Hirshfeld's are on another scale, and are usually several times smaller. ", "in_order": [{"state": "the surface before the step", "is": "a minimum", "energy_eV": 0.0, "lengths_Å": {"Ge46–H75": 3.28, "Ge72–H75": 1.53, "Ge72–Ge46": 2.42}, "stiff_vibrations_per_cm": [2116, 2137, 2137], "bonded_neighbours_Å": {"Ge46": "Ge72 2.42, Ge40 2.44, Ge39 2.44, Ge37 2.44", "Ge72": "H75 1.53, H73 1.53, H74 1.53, Ge46 2.42", "H75": "Ge72 1.53"}, "hirshfeld_charges_e": {"Ge46": 0.0, "Ge72": 0.17, "H75": -0.06}, "gap_eV": {"r²SCAN+rVV10": 1.49, "HSE06-D3(BJ)": 1.82}, "band_edges_from_the_vacuum_eV": {"r²SCAN+rVV10": {"highest_filled": -4.68, "lowest_empty": -3.19}, "HSE06-D3(BJ)": {"highest_filled": -4.86, "lowest_empty": -3.04}}, "dipole_e_Å": 0.01}, {"state": "the path's start", "is": "a minimum", "energy_eV": 0.01, "lengths_Å": {"Ge46–H75": 3.29, "Ge72–H75": 1.53, "Ge72–Ge46": 2.42}}, {"state": "the saddle", "is": "a saddle", "energy_eV": 1.56, "lengths_Å": {"Ge46–H75": 1.85, "Ge72–H75": 1.72, "Ge72–Ge46": 2.53}, "angles_deg": {"Ge72–H75–Ge46": 90, "Ge72–Ge46–H75": 43}, "imaginary_wavenumber_per_cm": 219, "stiff_vibrations_per_cm": [1457, 1988, 2025], "bonded_neighbours_Å": {"Ge46": "H75 1.85, Ge39 2.44, Ge40 2.45, Ge37 2.47, Ge72 2.53", "Ge72": "H73 1.55, H74 1.55, H75 1.72, Ge46 2.53", "H75": "Ge72 1.72, Ge46 1.85"}, "hirshfeld_charges_e": {"Ge46": 0.07, "Ge72": 0.07, "H75": -0.05}, "gap_eV": {"r²SCAN+rVV10": 1.5, "HSE06-D3(BJ)": 1.83}, "dipole_e_Å": -0.12}, {"state": "intermediate 1", "is": "a minimum", "energy_eV": 1.54, "lengths_Å": {"Ge46–H75": 1.69, "Ge72–H75": 1.8, "Ge72–Ge46": 2.67}}, {"state": "the path's end", "is": "no minimum, but the point to which the atoms were dragged", "energy_eV": 2.26, "lengths_Å": {"Ge46–H75": 1.56, "Ge72–H75": 2.97, "Ge72–Ge46": 4.45}}, {"state": "the surface after the step", "is": "a minimum", "lengths_Å": {"Ge46–H75": 1.54}, "stiff_vibrations_per_cm": [2040], "bonded_neighbours_Å": {"Ge46": "H75 1.54, Ge39 2.44, Ge40 2.44, Ge37 2.44", "H75": "Ge46 1.54"}, "hirshfeld_charges_e": {"Ge46": 0.05, "H75": -0.06}, "gap_eV": {"r²SCAN+rVV10": 1.49, "HSE06-D3(BJ)": 1.82}, "band_edges_from_the_vacuum_eV": {"r²SCAN+rVV10": {"highest_filled": -4.69, "lowest_empty": -3.2}, "HSE06-D3(BJ)": {"highest_filled": -4.87, "lowest_empty": -3.06}}, "dipole_e_Å": 0.0}, {"state": "the leaving gas", "is": "a molecule of GeH₂", "stiff_vibrations_per_cm": [1903, 1916], "bonded_neighbours_Å": {"Ge72": "H74 1.59, H73 1.59"}, "hirshfeld_charges_e": {"Ge72": 0.23}, "homo_lumo_gap_eV": {"r²SCAN+rVV10": 2.45, "HSE06-D3(BJ)": 3.16}}]}, "structures": {"about": "Positions in Å of the reacting groups and the atoms that hold them, with the vacuum along +z. The minima and saddles are r²SCAN+rVV10's. The slab is periodic in its plane, so two bonded atoms may be printed a cell apart.", "the path's start": "Ge37 2.01 8.07 14.06; Ge39 4.01 4.62 14.05; Ge40 6.00 8.08 14.06; Ge46 4.01 6.92 14.86; Ge72 4.05 6.92 17.28; H73 4.51 5.55 17.79; H74 5.01 7.98 17.80; H75 2.65 7.21 17.84", "the saddle": "Ge37 2.00 8.08 14.05; Ge39 4.00 4.58 14.06; Ge40 6.02 8.09 14.06; Ge46 4.02 6.90 14.83; Ge72 4.62 6.54 17.27; H73 3.67 5.46 17.87; H74 4.31 7.81 18.11; H75 3.16 7.01 16.47", "the surface after the step": "Ge37 2.01 8.08 14.06; Ge39 4.00 4.62 14.06; Ge40 6.00 8.08 14.06; Ge46 4.01 6.93 14.84; H75 4.01 6.93 16.39"}, "notes_on_the_results": {"doubts": ["Another proposed path, which might be lower, came to nothing in DFT. What was to leave only moved into another bond."]}, "run_times": ["relaxations with the learned potential PET-MAD and D3(BJ) (75 atoms): 37 s on 8 vCPUs (Intel Xeon).", "search for the step's paths with the learned potential PET-MAD and D3(BJ) (75 atoms): 846 s on 16 vCPUs (Intel Xeon).", "starts for a second search with the learned potential PET-MAD and D3(BJ) (75 atoms): 387 s on 8 vCPUs (AMD EPYC).", "searches for saddles and their ends with a learned potential, and not DFT (75 atoms): 26 s on one shared H100.", "single points on a second search's paths with the learned potential PET-MAD and D3(BJ) (75 atoms): 30 s on 4 vCPUs (Intel Xeon).", "search for the lowest product with the learned potential PET-MAD and D3(BJ) (75 atoms): 92 s on 16 vCPUs (Intel Xeon).", "first guesses at the step's saddles with the learned potential PET-MAD and D3(BJ) (75 atoms): 328 s on 16 vCPUs (AMD EPYC).", "relaxations with a learned potential, and not DFT (72 atoms): 5 s on one shared H100.", "checks of the proposed structures with the learned potential PET-MAD and D3(BJ) (75 atoms): 28 s on 8 vCPUs (AMD EPYC).", "single points of a molecule or a capped cluster in HSE06-D3(BJ), ωB97M-V, r²SCAN+rVV10, in a triple-zeta basis, in PySCF, 4 runs (3 to 17 atoms): 13 to 121 s each on 8 vCPUs (AMD EPYC).", "CCSD(T) of a molecule or a capped cluster in a triple-zeta basis, with MP2 in a quadruple-zeta one, in PySCF, 3 runs (14 to 17 atoms): 278 to 1,164 s each on 16 vCPUs (Intel Xeon).", "CCSD(T) of a molecule or a capped cluster in a triple-zeta basis, with MP2 in a quadruple-zeta one, in PySCF (3 atoms): 9 s on 8 vCPUs (AMD EPYC)."]}